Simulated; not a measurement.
{"formula": "Ca2AgPuO6", "space_group": "C2/m", "property": "relaxed structure and formation energy", "method": {"name": "r²SCAN+U (U = 1 eV on Pu)", "program": "dft", "known_error": "On 18 oxides and halides of Np and Pu in our tests, each left out of the fit of its elements' energies, it missed measured formation enthalpies by 0.04 eV per atom on average, but, partly against estimated enthalpies, it put some halides 0.05 to 0.27 too low."}, "notes": ["A learned potential took the relaxation's first steps, and DFT finished it. No distortion of lower symmetry was looked for, except any that an order of spins or orbitals brings, so the crystal may be unstable against one.", "The values with spin–orbit coupling rest on a further run, with no atom moved and the spins started along c. All the others leave it out.", "The hull is built from a list of measured and predicted phases of these elements, in the same method. Most of those were relaxed by a learned potential and then loosely by DFT, which in a few left the potential's cell as it was.", "The energies of the metals with a U, and of O₂, F₂ and Cl₂, each have a shift that is fitted to measured formation enthalpies.", "The density takes Pu's mass number as 244.", "A label such as O1 counts that element's sites, in the structure's order.", "The formation energy is relative to fcc Ag, fcc Ca, Pu's fitted energy and O₂'s fitted energy.", "Our list of phases has no other structure of this formula, so none was compared.", "The moments on plutonium are the spins alone, without the orbital moment, which opposes the spin and is usually as large or larger. The real moments on plutonium, and their order, may be quite different, or they may vanish.", "Plutonium has no stable isotope, so this crystal is radioactive.", "Its gap is called direct or indirect in the zone of the magnetic cell, which is twice as large as the crystal's primitive cell and folds its bands.", "The formation energy isn't corrected for spin–orbit coupling.", "In our tests on NpO₂ and PuO₂, the gap in r²SCAN+U was 0.9 to 1.4 eV too narrow (against the measured gaps in McCleskey et al., J. Appl. Phys. 113, 013515, 2013).", "r²SCAN+U can choose the wrong magnetic order, or give one to a crystal that really has none."], "caution": "Some of these results are doubtful; see the notes after them.", "values": {"formation_energy_eV_per_atom": -2.443, "energy_above_hull_meV_per_atom": 101, "band_gap_eV": 0.71, "gap_is_direct": false, "least_direct_gap_eV": 0.81, "density_g_per_cm3": 6.05, "volume_Å3_per_atom": 14.5, "magnetic_order": "antiferromagnetic", "kind_of_order_is_decided_in_this_method": true, "net_moment_μB_per_formula_unit": 0.0, "band_gap_with_spin_orbit_eV": 0.64, "dimensions_of_bonding": 3, "is_polar": false, "nearest_neighbours_Å": {"Pu–O": 1.95, "Ag–O": 2.26, "Ca–O": 2.29}, "neighbours": {"Ag": "6 O (4 at 2.26 and 2 at 2.83 Å) [AgO₆ octahedron, uneven bonds, angles 82 to 98°]", "Ca": "5 O (1 at 2.29, 2 at 2.35 and 2 at 2.38 Å) [distorted CaO₅ square pyramid; 2 more O at 3.13 Å]", "Pu": "6 O (2 at 1.95 and 4 at 2.05 Å) [PuO₆ octahedron, angles 86 to 94°]", "O1": "1 Pu at 1.95 Å, 1 Ca at 2.29 Å and 1 Ag at 2.83 Å", "O2": "1 Pu at 2.05 Å, 1 Ag at 2.26 Å and 2 Ca at 2.35 and 2.38 Å"}, "shortest_distances_of_other_pairs_Å": {"Ca–Pu": 3.38, "Ag–Ca": 3.42, "Ca–Ca": 3.69}, "lowest_mixture_of_other_formulas": [{"formula": "Ca2Pu2O7", "space_group": "P-1", "share_of_atoms": 0.396, "formation_energy_eV_per_atom": -3.259, "structure_is_by_analogy": true}, {"formula": "CaAg2O4", "space_group": "I4_1/a", "share_of_atoms": 0.308, "formation_energy_eV_per_atom": -1.197, "structure_is_from": "the Materials Project"}, {"formula": "Ca3PuO6", "space_group": "R-3", "share_of_atoms": 0.28, "formation_energy_eV_per_atom": -3.153, "structure_is_by_analogy": true}, {"formula": "Ag3O", "space_group": "P-31m", "share_of_atoms": 0.016, "formation_energy_eV_per_atom": -0.165, "structure_is_from": "the Materials Project"}], "energy_above_that_mixture_meV_per_atom": 101}, "structure": {"cell": {"a": 10.488, "b": 5.754, "c": 5.685, "beta": 122.27}, "sites": [["Ag", "2a", 0, 0, 0], ["Ca", "4i", 0.2503, 0, 0.7042], ["Pu", "2d", 0, 0.5, 0.5], ["O", "4i", 0.3042, 0, 0.1521], ["O", "8j", 0.0838, 0.2581, 0.3534]], "relaxed_in": "r²SCAN+U (U = 1 eV on Pu)", "before_relaxation": {"source": "a calculated one from the Alexandria database", "space_group": "C2/m", "cell": {"a": 10.759, "b": 5.823, "c": 5.694, "beta": 121.45}, "sites": [["Ag", "2a", 0, 0, 0], ["Ca", "4i", 0.2504, 0, 0.6976], ["Pu", "2d", 0, 0.5, 0.5], ["O", "4i", 0.3135, 0, 0.1498], ["O", "8j", 0.0873, 0.2598, 0.3598]]}}, "notes_on_the_results": {"notes": ["Through its 6 O, Ag shares edges with 2 Ca, and corners with 6 Ca and 6 Pu. Through its 5 O, Ca shares edges with 1 Ag, 2 Ca and 1 Pu, and corners with 3 Ag and 3 Pu. Through its 6 O, Pu shares edges with 2 Ca, and corners with 6 Ag and 6 Ca.", "Occupations of the f shells' natural orbitals, out of 1 for each spin, with U = 1 eV on Pu: Pu, majority 0.99, 0.55, 0.54, 0.51, 0.26, 0.22, 0.21 and minority 0.40, 0.32, 0.30, 0.19 × 2, 0.18, 0.00. These 5f orbitals are found without spin–orbit coupling, which would mix them, so the real states are combinations of them.", "The electrons with a U may settle in several states, and this is the lowest that a search found in this cell."]}, "run_times": {"relaxation_and_ground_state": ["The learned potential PET-OMat, first guess at the structure, which DFT may not use (10 atoms): 12 s on 4 vCPUs (AMD EPYC).", "r²SCAN+U single point, 11 runs: from 26 s (10 atoms, 72 k-points, light settings) to 73 s (20 atoms, 24 k-points, spin-polarised, light settings) on 4 vCPUs (Intel Xeon), summing to 8.8 min.", "r²SCAN+U single point, 9 runs (spin-polarised): from 16 s (20 atoms, 50 k-points, light settings) to 54 s (20 atoms, 160 k-points) on 16 vCPUs, summing to 5.0 min.", "r²SCAN+U search for the lowest filling of the orbitals, 2 runs (spin-polarised, light settings): 37 s (20 atoms, 8 k-points) and 1.9 min (10 atoms, 16 k-points) on 4 vCPUs (Intel Xeon).", "r²SCAN+U relaxation, 2 runs (spin-polarised): 79 s (20 atoms, 64 k-points, 5 steps) and 2.4 min (10 atoms, 128 k-points, 10 steps) on 16 vCPUs.", "r²SCAN+U single point with band energies, 3 runs (20 atoms, spin-polarised): from 17 s (36 k-points, bands at 12 k-points) to 3.9 min (160 k-points, bands at 243 k-points) on 16 vCPUs, summing to 5.9 min.", "r²SCAN+U+SOC single point with band energies (20 atoms, 36 k-points, bands at 12 k-points): 3.3 min on 16 vCPUs (Intel Xeon).", "Together these used 5.6 vCPU-hours."]}}